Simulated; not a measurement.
{"material": "Ce(111) on Ti₂N(111) (anti-rutile structure)", "family": "metal films on conducting carbides and nitrides", "design": {"metal": "Ce(111)", "substrate": "Ti2N(111)"}, "interface": "Ce(111) on Ti₂N(111) (anti-rutile structure)", "metal_structure": "fcc", "model": "A clean film on a clean face, at 0 K. It is strained to a common cell with at least six of its atoms to a layer, and never to a smaller one or a multiple of that, even where the two lattices match, so it usually meets the face at many different sites. The work of adhesion is the work to part them, or twice the metal's surface energy if that is less. The contact angle follows from it by the Young–Dupré equation.", "method": "r²SCAN+rVV10 with PAW at 450 eV, in the DFT code. The learned potential PET-MAD searched for the face's reconstruction and the film's placing, and DFT relaxed the lowest that it found, with the ceramic's lower half held and the film's outer layers rigid. There is no dipole correction. Each material's crystal and surface energy, and an insulator's band edges, were calculated once beforehand, and aren't among this design's timed runs.", "check_against_measurements": {"summary": "The work of adhesion was compared with published wetting, mostly read at second hand (Samsonov 1980, Xiao 1996, Nicholas 1998, Frage 2002, and others). Nearly all is of liquid drops, whose works were divided by 0.78, the median ratio of the liquids' measured tensions to the calculated surface energies. Only six pairs on these crystals were scored, too few for a verdict. Changes between Ag, Cu, Co and Ni on TiN were 0.89 J/m² off, against 1.68 for predicting none. The one change of substrate was 2.7 J/m² off, against a single doubtful angle for Co on ZrN, so the least change is supported only for a change of metal. On TiN and TiC, Ag, Cu, Co and Sn came out 0.5 to 1.2 J/m² too high. Pairs that reacted in the laboratory or were disputed were left out, though some are allowed here, such as Co on TiC. The angle was not scored, and the height is unchecked. Those six are all on the rock salt structure. Two that were found later, Cu on Mo₂C and Ag on Ti₂SnC, were missed by 0.1 and 0.2 J/m². The second was calculated to wet fully, so its value is just twice silver's surface energy. The other structures are unchecked, as are films of Sb, Bi and compounds.", "properties": {"work of adhesion": {"bar": "missed, with an error in a change of 1.30 J/m² where at most 0.45 was allowed, on 4 independent changes where 8 were needed", "least_change_taken_as_resolved": "1.5 J/m²"}}}, "work_of_adhesion_J_per_m2": 2.59, "work_to_part_J_per_m2": 2.59, "work_to_part_before_sides_relax_J_per_m2": 2.81, "work_to_part_by_PET_MAD_J_per_m2": 2.34, "given_back_as_sides_relax_J_per_m2": {"film": 0.15, "ceramic": 0.07}, "contact_angle_degrees": 36, "metal_surface_energy_J_per_m2": 1.44, "ceramic_surface_energy_mean_of_both_faces_J_per_m2": 2.54, "first_layer_above_highest_ceramic_atom_angstrom": 2.45, "first_layer_to_nearest_ceramic_atom": {"Ce–Ti": {"least_angstrom": 2.94, "mean_angstrom": 3.08, "film_atoms": 7, "film_atoms_near_the_least": 6, "near_means_within_angstrom": 0.35}, "Ce–N": {"least_angstrom": 2.52, "mean_angstrom": 3.05, "film_atoms": 7, "film_atoms_near_the_least": 4, "near_means_within_angstrom": 0.35}}, "in_the_top_angstrom_of_a_cell_of_the_bare_face": "2 N and 4 Ti", "area_angstrom2": 64.2, "film_principal_strains": [0.0234, -0.0307], "angle_as_laid_between_film_shortest_in_plane_bond_and_face_shortest_repeat_degrees": 14.5, "k_mesh": [5, 3, 1], "crystals": ["Ti₂N is indexed in P42/mnm, with a = 4.925 Å, c = 3.019 Å, as DFT relaxed it. It started from the Crystallography Open Database's entry 1100031, which PET-MAD relaxed first."], "structure_relaxed_by_PET_MAD": {"cell_angstrom": [[5.776, 0.0, 0.0], [-2.622, 11.114, 0.0], [0.0, 0.0, 28.768]], "elements": ["Ti", "Ti", "Ti", "Ti", "Ti", "Ti", "N", "N", "Ti", "Ti", "N", "N", "Ti", "Ti", "N", "N", "Ti", "Ti", "Ti", "Ti", "Ti", "Ti", "N", "N", "Ti", "Ti", "Ti", "Ti", "Ti", "Ti", "N", "N", "Ti", "Ti", "N", "N", "Ti", "Ti", "Ti", "Ti", "Ti", "Ti", "N", "N", "Ti", "Ti", "N", "N", "Ce", "Ce", "Ce", "Ce", "Ce", "Ce", "Ce", "Ce", "Ce", "Ce", "Ce", "Ce", "Ce", "Ce", "Ce", "Ce", "Ce", "Ce", "Ce", "Ce", "Ce", "Ce", "Ce", "Ce", "Ce", "Ce", "Ce", "Ce"], "positions_angstrom": [[2.951, 2.21, 5.558], [-1.248, 7.767, 5.558], [0.097, 2.614, 5.78], [1.674, 8.171, 5.78], [4.093, 4.924, 5.756], [-0.106, 10.481, 5.756], [1.325, 1.003, 5.5], [2.902, 6.56, 5.5], [1.266, 5.348, 5.914], [2.843, 10.905, 5.914], [4.2, 3.179, 6.795], [0.001, 8.736, 6.795], [1.386, 1.049, 7.736], [2.963, 6.606, 7.736], [1.295, 5.35, 7.95], [2.872, 10.907, 7.95], [4.272, 1.461, 7.94], [0.072, 7.018, 7.94], [2.548, 3.717, 7.915], [-1.65, 9.274, 7.915], [-0.356, 4.132, 8.15], [1.222, 9.689, 8.15], [2.622, 1.981, 9.091], [-1.577, 7.538, 9.091], [1.457, 5.342, 10.018], [3.003, 10.9, 10.006], [2.75, 0.359, 10.384], [4.353, 5.922, 10.405], [0.901, 2.492, 10.123], [2.489, 8.056, 10.163], [-0.257, 4.196, 10.238], [1.306, 9.747, 10.254], [3.77, 3.082, 10.406], [-0.426, 8.624, 10.422], [0.882, 0.912, 11.351], [2.495, 6.446, 11.382], [-0.098, 4.11, 12.275], [1.413, 9.684, 12.317], [2.933, 4.843, 12.599], [-1.356, 10.393, 12.514], [4.86, 1.281, 12.316], [0.726, 6.892, 12.372], [3.912, 3.07, 12.563], [-0.326, 8.638, 12.589], [2.112, 2.062, 12.638], [3.711, 7.581, 12.665], [-1.008, 5.838, 12.633], [3.097, 0.29, 12.633], [8.113, 7.028, 15.378], [5.095, 5.696, 15.104], [2.848, 10.411, 15.273], [5.622, 8.701, 15.147], [2.43, 13.73, 15.008], [5.814, 11.547, 15.204], [4.864, 14.992, 15.377], [3.829, 7.133, 17.867], [6.813, 5.369, 17.982], [4.019, 10.182, 17.826], [6.847, 8.567, 17.745], [4.141, 13.3, 17.958], [7.028, 11.965, 17.718], [1.243, 14.924, 17.748], [5.943, 7.007, 20.6], [3.016, 5.419, 20.6], [6.019, 10.182, 20.6], [3.093, 8.595, 20.6], [6.095, 13.358, 20.6], [3.169, 11.77, 20.6], [3.245, 14.945, 20.6], [7.868, 7.007, 23.268], [4.942, 5.419, 23.268], [2.168, 10.182, 23.268], [5.018, 8.595, 23.268], [2.244, 13.358, 23.268], [5.094, 11.77, 23.268], [5.17, 14.945, 23.268]]}, "structure_relaxed_by_DFT": {"cell_angstrom": [[5.776, 0.0, 0.0], [-2.622, 11.114, 0.0], [0.0, 0.0, 28.768]], "elements": ["Ti", "Ti", "Ti", "Ti", "Ti", "Ti", "N", "N", "Ti", "Ti", "N", "N", "Ti", "Ti", "N", "N", "Ti", "Ti", "Ti", "Ti", "Ti", "Ti", "N", "N", "Ti", "Ti", "Ti", "Ti", "Ti", "Ti", "N", "N", "Ti", "Ti", "N", "N", "Ti", "Ti", "Ti", "Ti", "Ti", "Ti", "N", "N", "Ti", "Ti", "N", "N", "Ce", "Ce", "Ce", "Ce", "Ce", "Ce", "Ce", "Ce", "Ce", "Ce", "Ce", "Ce", "Ce", "Ce", "Ce", "Ce", "Ce", "Ce", "Ce", "Ce", "Ce", "Ce", "Ce", "Ce", "Ce", "Ce", "Ce", "Ce"], "positions_angstrom": [[2.951, 2.21, 5.558], [-1.248, 7.767, 5.558], [0.097, 2.614, 5.78], [1.674, 8.171, 5.78], [4.093, 4.924, 5.756], [-0.106, 10.481, 5.756], [1.325, 1.003, 5.5], [2.902, 6.56, 5.5], [1.266, 5.348, 5.914], [2.843, 10.905, 5.914], [4.2, 3.179, 6.795], [0.001, 8.736, 6.795], [1.386, 1.049, 7.736], [2.963, 6.606, 7.736], [1.295, 5.35, 7.95], [2.872, 10.907, 7.95], [4.272, 1.461, 7.94], [0.072, 7.018, 7.94], [2.548, 3.717, 7.915], [-1.65, 9.274, 7.915], [-0.356, 4.132, 8.15], [1.222, 9.689, 8.15], [2.622, 1.981, 9.091], [-1.577, 7.538, 9.091], [1.444, 5.348, 10.017], [2.985, 10.925, 10.012], [2.724, 0.331, 10.34], [4.327, 5.884, 10.362], [0.922, 2.484, 10.134], [2.487, 8.043, 10.147], [-0.251, 4.178, 10.238], [1.302, 9.741, 10.235], [3.809, 3.025, 10.4], [-0.41, 8.586, 10.397], [0.933, 0.894, 11.362], [2.508, 6.428, 11.372], [-0.099, 4.094, 12.28], [1.38, 9.651, 12.276], [2.935, 4.799, 12.59], [-1.379, 10.357, 12.514], [4.91, 1.243, 12.404], [0.732, 6.861, 12.395], [3.949, 3.026, 12.547], [-0.339, 8.606, 12.546], [2.164, 2.023, 12.634], [3.719, 7.535, 12.636], [-1.012, 5.805, 12.621], [3.126, 0.246, 12.722], [8.118, 7.522, 15.242], [4.958, 5.653, 15.127], [2.509, 10.338, 15.155], [5.348, 8.838, 15.128], [2.068, 13.831, 15.065], [5.248, 11.76, 15.267], [5.051, 15.152, 15.233], [3.58, 7.234, 17.771], [6.384, 5.658, 17.708], [3.67, 10.392, 17.758], [6.516, 8.818, 17.784], [3.642, 13.57, 17.774], [6.536, 11.994, 17.733], [0.804, 15.159, 17.808], [5.577, 7.281, 20.436], [2.651, 5.693, 20.436], [5.653, 10.456, 20.436], [2.727, 8.869, 20.436], [5.73, 13.632, 20.436], [2.803, 12.044, 20.436], [2.88, 15.219, 20.436], [7.503, 7.281, 23.103], [4.576, 5.693, 23.103], [1.802, 10.456, 23.103], [4.653, 8.869, 23.103], [1.879, 13.632, 23.103], [4.729, 12.044, 23.103], [4.805, 15.219, 23.103]]}, "run_times": ["search of a film's placings with PET-MAD (76 atoms): 58 s on 16 vCPUs (AMD EPYC).", "r²SCAN+rVV10 relaxation of a slab, 10 runs (28 to 76 atoms): 3,080 to 5,525 s each on 16 vCPUs (AMD EPYC, Intel Xeon).", "r²SCAN+rVV10 relaxation of a slab, 2 runs (48 atoms): 121 to 152 s each on 16 vCPUs (AMD EPYC, Intel Xeon)."]}